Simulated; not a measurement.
{"formula": "SrZnTeO5", "space_group": "C2/c", "property": "Seebeck coefficient against doping and temperature", "of": {"carriers": "holes"}, "method": {"name": "Boltzmann equation at a constant relaxation time, on HSE06's bands with spin–orbit coupling, as our own script fitted them to its levels and r²SCAN's", "program": "The DFT code and BoltzTraP2 26.3.1", "known_error": "In our only tests with gaps over 1 eV in r²SCAN, on three oxides and TiCoSb, whose gaps reach 2.2 eV, it fell short of all 14 measured coefficients, typically by a third."}, "notes": ["BoltzTraP2 interpolated the bands from 261 k-points that symmetry leaves distinct, and misses further points near the edges by about 2 meV.", "Each mass is that of one parabolic band with as many holes and the same conductivity or Seebeck coefficient.", "The values without an axis are for grains of all orientations side by side. In so low a symmetry the axes are the conductivity's principal ones, which are found anew at each doping and temperature.", "While one sign of carrier conducts, the coefficient depends on how the relaxation time changes with energy, and not on its length. The second set of values has scattering in proportion to the density of states, which in doped crystals missed measurements by more, nearly always falling short, and sometimes had the wrong sign.", "Doping only moves the Fermi level in the static crystal's bands, which is crude at 10²¹ per cm³. Phonon drag and polarons are left out, and whether the crystal can be so doped or so heated isn't calculated.", "The remaining notes are on the crystal's structure and ground state.", "The gap of an oxide of Zn, Cd, In or tetravalent Sn in r²SCAN is often half the real one."], "caution": "Some of these results are doubtful; see the notes after them.", "structure": {"cell": {"a": 6.773, "b": 9.397, "c": 7.418, "beta": 113.18}, "sites": [["Sr", "4e", 0, 0.334, 0.25], ["Zn", "4e", 0, 0.6911, 0.25], ["Te", "4a", 0, 0, 0], ["O", "4e", 0, 0.0655, 0.25], ["O", "8f", 0.094, 0.1902, 0.586], ["O", "8f", 0.206, 0.4464, 0.9222]], "relaxed_in": "r²SCAN", "starting_structure": "a calculated one from the Alexandria database"}, "values": {"net_doping_per_cm3": [1e+18, 1e+19, 1e+20, 1e+21], "seebeck_coefficient_microvolt_per_K": {"300 K": [732, 534, 338, 157], "600 K": [810, 612, 414, 219], "900 K": [842, 643, 445, 247]}, "seebeck_coefficient_with_scattering_by_density_of_states_microvolt_per_K": {"300 K": [643, 445, 254, 100], "600 K": [758, 560, 363, 177], "900 K": [808, 610, 412, 218]}, "seebeck_coefficient_by_axis_microvolt_per_K": {"best conducting": {"300 K": [750, 551, 354, 167], "600 K": [813, 614, 416, 218], "900 K": [837, 639, 440, 240]}, "second": {"300 K": [693, 496, 302, 146], "600 K": [811, 613, 416, 226], "900 K": [849, 651, 452, 254]}, "third": {"300 K": [761, 562, 363, 152], "600 K": [804, 605, 406, 209], "900 K": [842, 644, 446, 250]}}, "conductivity_over_relaxation_time_1e18_per_ohm_m_s": {"300 K": [0.01, 0.1, 1.0, 9.1], "600 K": [0.0077, 0.077, 0.76, 7.2], "900 K": [0.0061, 0.061, 0.61, 5.8]}, "conductivity_over_relaxation_time_by_axis_1e18_per_ohm_m_s": {"best conducting": {"300 K": [0.014, 0.14, 1.4, 13], "600 K": [0.011, 0.11, 1.1, 11], "900 K": [0.0089, 0.089, 0.88, 8.4]}, "second": {"300 K": [0.011, 0.11, 1.0, 8.2], "600 K": [0.007, 0.07, 0.69, 6.6], "900 K": [0.0057, 0.057, 0.57, 5.5]}, "third": {"300 K": [0.006, 0.06, 0.6, 5.7], "600 K": [0.0049, 0.049, 0.48, 4.3], "900 K": [0.0038, 0.038, 0.38, 3.5]}}, "fermi_level_below_the_valence_band_top_eV": {"300 K": [-0.15, -0.09, -0.03, 0.05], "600 K": [-0.37, -0.25, -0.13, 0.0], "900 K": [-0.6, -0.43, -0.25, -0.06]}, "conductivity_mass_in_electron_masses": {"300 K": [2.8, 2.8, 2.8, 3.1], "600 K": [3.7, 3.7, 3.7, 3.9], "900 K": [4.6, 4.6, 4.6, 4.9]}, "seebeck_mass_in_electron_masses": {"300 K": [6.3, 6.3, 6.4, 6.5], "600 K": [5.8, 5.8, 5.8, 5.6], "900 K": [4.9, 4.9, 4.9, 4.7]}, "highest_power_factor_over_relaxation_time_1e10_W_per_m_K2_s": {"300 K": 23, "600 K": 34, "900 K": 35}, "doping_at_that_power_factor_per_cm3": {"300 K": 1e+21, "600 K": 1e+21, "900 K": 1e+21}, "seebeck_coefficient_at_that_power_factor_microvolt_per_K": {"300 K": 157, "600 K": 219, "900 K": 247}, "gap_of_these_bands_eV": 3.66}, "ground_state": {"method": "r²SCAN", "program": "dft", "energy_above_hull_meV_per_atom": 5, "magnetic_order": "none"}, "notes_on_the_results": {"notes": ["The bands are r²SCAN's, corrected by a fit to HSE06's own levels at 40 k-points. Near the edges the fit misses a point that is left out of it by about 3 meV, on average.", "The bands have a gap of 3.66 eV, against a gap of 2.50 eV in r²SCAN with spin–orbit coupling.", "Within 0.3 eV of their top, the valence bands have maxima at Γ (one valley), at the zone-boundary point k = (0.5, 0.5, 0) (2 valleys, 0.02 eV lower), at a point near k = (0.29, 0.29, −0.08) (4 valleys, 0.09 eV lower) and at the zone-boundary point k = (0, 0, 0.5) (one valley, 0.11 eV lower). Here k is in the reciprocal axes of the conventional cell. Valleys with a barrier of under 15 meV between them count as one.", "The highest power factor is sought among the dopings of 10¹⁷ to 10²¹ per cm³ that give the coefficient the carriers' own sign, and leave the Fermi level within 0.5 eV of the gap. At 300, 600 and 900 K it is still rising at one of those limits."]}, "run_times": {"this_property": ["r²SCAN+SOC single point with band energies, 6 runs (16 atoms, 45 k-points): from 12 s (bands at 10 k-points) to 38 s (bands at 90 k-points) on 16 vCPUs (AMD EPYC), summing to 2.4 min.", "Gaussian-process model of a hybrid's correction to the bands, 3 runs: 2 s each on 4 vCPUs (AMD EPYC), summing to 6 s.", "HSE06+SOC single point with band energies, 3 runs (16 atoms, 3×3×3 k-mesh, light settings): from 93 s to 1.8 min (both of those: bands at 9 k-points) on 16 vCPUs (AMD EPYC), summing to 5.1 min.", "BoltzTraP2, band interpolation and Boltzmann transport (16 atoms, 12 bands, 261 irreducible k-points): 7 s on 4 vCPUs (AMD EPYC).", "BoltzTraP2, band interpolation and search for valleys (16 atoms, 12 bands, 261 irreducible k-points): 4 s on 4 vCPUs (AMD EPYC).", "Together these used 2.0 vCPU-hours."]}}